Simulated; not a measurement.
{"formula": "Li2PbTeO6", "space_group": "Pnn2", "property": "relaxed structure and formation energy", "method": {"name": "r²SCAN", "program": "dft", "known_error": "On oxides and halides in our tests, it missed measured formation enthalpies by 0.07 eV per atom and volumes by 1% on average. Its competing phases and elements may have used any of our builds. Put on one zero, their energies agreed within 0.13 meV per atom in nine of ten, but about one magnetic run in fifty ended in another state."}, "notes": ["The values with spin–orbit coupling rest on a further run, with no atom moved. All the others leave it out. In our tests on four compounds of Pb, formation energies lay 0.12 eV per atom below measured enthalpies on average without the coupling, and 0.03 below with it.", "The hull is built from a list of measured and predicted phases of these elements, in the same method. Most of those were relaxed by a learned potential and then loosely by DFT, which in a few left the potential's cell as it was.", "Without spin–orbit coupling, which lowers free atoms of Tl, Pb, Bi and Po, the cohesive energy is too high.", "A label such as Li1 counts that element's sites, in the structure's order.", "The formation energy is relative to bcc Li, fcc Pb, trigonal Te and O₂ molecules.", "Our list of phases has no other structure of this formula, so none was compared.", "The gap in r²SCAN is typically 20 to 30% too narrow, by our tests."], "values": {"formation_energy_eV_per_atom": -1.469, "energy_above_hull_meV_per_atom": 0, "cohesive_energy_eV_per_atom": 4.0, "band_gap_eV": 2.03, "gap_is_direct": false, "least_direct_gap_eV": 2.04, "density_g_per_cm3": 6.39, "volume_Å3_per_atom": 11.56, "magnetic_order": "none", "formation_energy_with_spin_orbit_eV_per_atom": -1.437, "band_gap_with_spin_orbit_eV": 2.05, "least_direct_gap_with_spin_orbit_eV": 2.06, "dimensions_of_bonding": 3, "is_polar": true, "nearest_neighbours_Å": {"Te–O": 1.92, "Li–O": 1.96, "Pb–O": 2.14}, "neighbours": {"Li1": "6 O (2 at 1.96, 2 at 2.15 and 2 at 2.43 Å) [LiO₆ octahedron, uneven bonds, angles 70 to 115°]", "Li2": "6 O (2 at 1.96, 2 at 2.28 and 2 at 2.52 Å, the nearest two 130° apart) [LiO₆ octahedron, uneven bonds, angles 63 to 130°]", "Pb": "6 O (2 at 2.14, 2 at 2.15 and 2 at 2.25 Å) [PbO₆ octahedron, angles 75 to 101°]", "Te": "6 O (2 at 1.92, 2 at 1.94 and 2 at 1.96 Å) [TeO₆ octahedron, angles 85 to 95°]", "O1 and O2": "1 Te at 1.92 to 1.96 Å, 2 Li (1 at 1.96 and 1 at 2.43 to 2.52 Å) and 1 Pb at 2.14 to 2.25 Å", "O3": "1 Te at 1.94 Å, 2 Li at 2.15 and 2.28 Å and 1 Pb at 2.15 Å"}, "shortest_distances_of_other_pairs_Å": {"Li–Li": 2.73, "Li–Pb": 3.25}, "lowest_mixture_of_other_formulas": [{"formula": "Li2TeO4", "space_group": "P4_122", "share_of_atoms": 0.7, "formation_energy_eV_per_atom": -1.68, "structure_is_from": "the Materials Project"}, {"formula": "PbO2", "space_group": "P4_2/mnm", "share_of_atoms": 0.3, "formation_energy_eV_per_atom": -0.964, "structure_is_from": "the Materials Project"}], "energy_above_that_mixture_meV_per_atom": -4}, "structure": {"cell": {"a": 4.988, "b": 5.292, "c": 8.76}, "sites": [["Li", "2a", 0, 0, 0], ["Li", "2b", 0, 0.5, 0.3741], ["Pb", "2a", 0, 0, 0.5888], ["Te", "2b", 0, 0.5, 0.7837], ["O", "4c", 0.2103, 0.3479, 0.6193], ["O", "4c", 0.2127, 0.8016, 0.7805], ["O", "4c", 0.2223, 0.3289, 0.9325]], "relaxed_in": "r²SCAN", "before_relaxation": {"source": "a calculated one from the Open Quantum Materials Database", "space_group": "Pnn2", "cell": {"a": 4.919, "b": 5.306, "c": 8.669}, "sites": [["Li", "2a", 0, 0, 0], ["Li", "2b", 0, 0.5, 0.4003], ["Pb", "2a", 0, 0, 0.6004], ["Te", "2b", 0, 0.5, 0.7928], ["O", "4c", 0.2145, 0.3503, 0.6252], ["O", "4c", 0.2189, 0.8028, 0.7925], ["O", "4c", 0.2233, 0.3221, 0.9426]]}}, "notes_on_the_results": {"notes": ["DFT reaches this structure both by itself and after a learned potential has taken the relaxation's first steps. No distortion of lower symmetry was looked for, except any that an order of spins or orbitals brings, so the crystal may be unstable against one.", "Through its 6 O, Li1 shares faces with 2 Li, edges with 1 Pb and 2 Te, and corners with 4 Pb and 2 Te. Through its 6 O, Li2 shares faces with 2 Li, edges with 2 Pb and 1 Te, and corners with 2 Pb and 4 Te. Through its 6 O, Pb shares edges with 3 Li and 2 Te, and corners with 6 Li and 2 Te. Through its 6 O, Te shares edges with 3 Li and 2 Pb, and corners with 6 Li and 2 Pb.", "The relaxed crystal is itself among the listed phases, one from OQMD.", "No moments survive from a start with parallel spins.", "The band gap is indirect, from a point near k = (0, 0.19, 0) to Γ. At their nearest, the two edges' k-points lie 0.23 Å⁻¹ apart. The least direct gap lies at Γ. Here k is in the reciprocal axes of the conventional cell."]}, "run_times": {"relaxation_and_ground_state": ["The learned potential PET-MAD, first guess at the structure, which DFT may not use (20 atoms): 12 s on 4 vCPUs (Intel Xeon).", "r²SCAN single point, 4 runs (20 atoms): from 19 s (36 k-points) to 41 s (48 k-points, spin-polarised) on 4 vCPUs (Intel Xeon), summing to 1.9 min.", "r²SCAN relaxation, 2 runs (20 atoms, 6 steps): 18 s (36 k-points) and 23 s (48 k-points) on 4 vCPUs (Intel Xeon 6975P-C).", "r²SCAN single point with band energies, 2 runs (20 atoms, 48 k-points): 23 s (bands at 11 k-points) and 56 s (bands at 69 k-points) on 4 vCPUs (Intel Xeon).", "r²SCAN+SOC single point with band energies (20 atoms, 36 k-points, bands at 13 k-points): 25 s on 4 vCPUs (AMD EPYC 9R45).", "Together these used 18 vCPU-minutes."]}}